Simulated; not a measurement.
{"material": "amorphous SiO₂/largely crystalline HfO₂ with an oxide layer of 75% Al and 25% Lu", "family": "dipole layers between amorphous silica and largely crystalline hafnia", "design": {"dopant": "Al", "codopant": "Lu", "share": 25}, "added_cations_1e14_per_cm2": {"Al": 5.44, "Lu": 1.81}, "method": "Learned potentials made this structure. NEP89 quenched the two films, and PET-MAD relaxed them, and then, with every mass set to 25 u, melted the middle of the stack at 5000 K, held it at 3200 K for 4.5 ps, cooled it to 1400 K in 9 ps and then to 100 K, and relaxed it. r²SCAN at 500 eV (PAW, Γ point, dipole correction) then relaxed it for up to 12 steps, towards 0.12 eV/Å. Atoms tagged 0 stayed where the potentials put them, and those tagged 2 moved as one body. The undoped stacks' and crystalline oxides' values were calculated beforehand in the DFT code, with the same PAW files. A threshold shift is the vacuum step of a blank, which is the same stack with a layer of HfO₂, less this stack's.", "check_against_measurements": "This method missed its check: for six elements, differences between mean shifts were 0.32 V off, where 0.25 was allowed and predicting no change gives 0.44. That supports a large change's direction, and not its size. The other quantities are unchecked. Measured with Al alone, in other stacks: +40 mV for each 10¹⁴/cm² (Suarez-Segovia et al., IEEE Electron Device Letters), and +0.12 V for 0.56 nm of its oxide (Zheng et al., IEEE Transactions on Electron Devices, 2022). No measured shift was compared for Lu.", "limits": "There is no silicon channel, gate metal or fixed charge, and the layer was put at the interface by hand. The potentials have no explicit long-range electrostatics. PET-MAD's energies favour large dipoles more than r²SCAN's do, so it probably exaggerates differences between layers. The slab's free faces can set its gap. The melt's height is fixed by an assumed volume for each oxide, which the added thickness mostly repeats.", "note": "This is one small glass. Its step scatters from glass to glass by 0.6 to 1.2 V, depending on the layer, so only the mean of many is a prediction. A state's shares are as the DFT code divides it among the atoms, and another division would give other shares.", "zero_of_the_shifts": "The blank only adds HfO₂ to HfO₂, which should shift nothing, yet its vacuum step lies 0.26 ± 0.05 V from that of the stack with no layer, for an unknown cause. So the zero of these shifts is unsure by about that much, and those from the blank were mostly more negative than the measured ones. This layer's mean shift is negative from the blank and positive from the stack with no layer, so the calculation doesn't show which way it moves a threshold.", "threshold_shift_of_all_cells_V": {"mean": -0.041, "standard_error": 0.077, "cells": 127, "mean_from_the_stack_with_no_layer": 0.223}, "r2SCAN": {"vacuum_step_hafnia_less_silica_eV": -2.484, "slab_gap_eV": 3.635, "highest_filled_state_shares": {"O": 0.91, "Si": 0.03, "Hf": 0.0, "Al": 0.0, "Lu": 0.05}, "lowest_empty_state_shares": {"O": 0.37, "Si": 0.0, "Hf": 0.63, "Al": 0.0, "Lu": 0.0}, "threshold_shift_V": 1.394, "largest_force_left_eV_per_angstrom": 0.109, "dopants": {"Al": {"effective_coordination_number": 3.8, "oxygen_bond_angstrom": 1.755, "share_of_its_oxygens_on_Si": 0.29, "share_of_its_oxygens_on_Hf": 0.67}, "Lu": {"effective_coordination_number": 4.8, "oxygen_bond_angstrom": 2.159, "share_of_its_oxygens_on_Si": 0.3, "share_of_its_oxygens_on_Hf": 0.9}}, "Si_O_Si_bridges": 42, "oxygens_on_one_Si": 12, "O_O_bonds": 0}, "structure_from_the_learned_potentials": {"cell_angstrom": [10.5, 10.5, 29.0], "elements": "O O O Si O O Si Si O O O O O O Si O O Si Si O O O Si O O Si Si Si Si O O O Si Si O O O O O O O O O Si O Si O O O O O O Si Si Si O Si O Si O Si O O Si O Si Si O O O O O O O Hf Hf O O O Hf O O O Hf O Hf Hf O O O O Hf O Hf O O Hf O Hf O Hf O O Hf O Hf O O O O O O Hf O O O O Hf Hf Hf O O O O O Hf O Hf O O O Hf Hf Hf O O Hf O Hf O O O O O O Al O O O Lu Al Al O O O O O Lu Al Al O O Al O", "tags": "01010100010011000111100111110000001010000111001100110011100000001111001121211112211112222111111121111222212212222111221122211112121121122122112111111111111111111111", "positions_angstrom": [[1.491, 1.993, 8.904], [2.197, 4.36, 10.196], [9.067, 2.102, 5.398], [4.7, 9.118, 11.942], [9.126, 8.83, 7.555], [4.243, 5.607, 11.387], [10.117, 4.784, 8.279], [3.852, 3.66, 6.567], [1.049, 8.034, 7.622], [4.521, 8.538, 10.463], [8.272, 7.332, 5.555], [5.706, 0.946, 8.125], [7.479, 2.302, 9.584], [0.324, 10.132, 9.081], [5.2, 6.271, 7.181], [8.322, 10.027, 5.36], [3.523, 3.583, 8.127], [0.653, 0.986, 9.878], [2.706, 5.757, 10.886], [1.881, 6.161, 12.185], [7.625, 7.574, 10.705], [2.605, 4.09, 5.654], [10.39, 8.672, 8.558], [1.544, 0.642, 11.199], [8.735, 4.831, 14.635], [8.775, 2.98, 10.353], [7.45, 9.151, 11.132], [7.074, 5.082, 14.84], [1.323, 4.971, 6.029], [8.034, 4.657, 5.751], [4.728, 7.453, 6.175], [4.507, 6.543, 8.629], [7.152, 0.854, 8.876], [3.943, 8.838, 6.471], [2.46, 7.056, 9.898], [4.949, 4.838, 6.477], [9.611, 4.361, 9.793], [9.481, 3.463, 7.575], [6.614, 1.457, 5.679], [8.233, 0.871, 7.657], [0.058, 4.29, 5.289], [7.259, 10.108, 9.857], [0.066, 2.597, 18.046], [3.728, 7.802, 9.25], [1.112, 4.947, 7.657], [1.286, 8.006, 6.01], [9.84, 1.739, 10.379], [3.559, 2.129, 10.491], [4.82, 10.1, 6.044], [6.773, 6.34, 7.442], [8.296, 3.261, 11.84], [10.134, 7.722, 9.852], [9.26, 3.594, 5.958], [5.319, 1.043, 6.534], [2.702, 3.027, 9.404], [4.31, 9.748, 15.185], [2.957, 1.242, 11.731], [9.29, 6.03, 7.64], [9.034, 8.709, 5.931], [0.013, 8.662, 5.281], [8.076, 6.075, 6.558], [2.578, 8.879, 5.621], [1.52, 6.485, 5.532], [8.101, 0.973, 6.034], [6.263, 9.442, 12.182], [3.999, 8.256, 14.716], [9.217, 7.629, 11.192], [2.462, 7.865, 15.074], [3.565, 8.89, 8.05], [4.25, 2.17, 6.138], [3.858, 10.454, 12.158], [8.954, 9.191, 11.817], [6.839, 5.466, 23.012], [5.726, 1.221, 16.657], [4.127, 5.703, 23.112], [5.486, 1.894, 18.686], [2.823, 8.642, 18.23], [5.535, 8.997, 17.556], [9.031, 0.489, 18.161], [4.243, 1.8, 23.152], [8.151, 0.352, 23.154], [1.623, 0.954, 16.797], [7.98, 4.085, 20.075], [9.711, 9.446, 19.299], [8.42, 1.756, 15.354], [6.908, 7.394, 22.326], [1.345, 3.659, 21.543], [5.205, 7.416, 23.545], [10.424, 3.584, 23.131], [7.756, 7.231, 18.495], [9.664, 6.617, 12.316], [9.982, 5.787, 16.082], [0.756, 10.398, 19.83], [10.092, 1.275, 16.42], [8.201, 1.4, 20.726], [6.466, 3.615, 15.133], [9.501, 9.174, 22.947], [5.066, 7.13, 19.318], [3.872, 5.301, 19.473], [10.461, 7.396, 19.795], [8.877, 2.51, 19.151], [7.967, 8.152, 23.719], [8.254, 6.276, 21.181], [9.117, 5.203, 22.706], [5.634, 2.05, 21.719], [2.082, 2.638, 17.855], [2.657, 2.21, 22.07], [4.837, 5.49, 21.297], [1.367, 6.344, 17.231], [2.273, 5.116, 22.549], [2.922, 0.092, 23.311], [8.426, 9.107, 21.237], [6.329, 3.972, 21.564], [4.287, 5.543, 17.524], [3.297, 9.632, 20.963], [3.595, 1.573, 18.537], [10.2, 6.863, 23.192], [4.116, 9.03, 22.781], [5.991, 7.006, 17.437], [1.932, 3.486, 14.176], [4.574, 3.751, 23.626], [5.435, 0.111, 23.272], [7.962, 3.39, 22.61], [2.319, 3.893, 19.599], [2.393, 6.653, 20.018], [8.98, 5.97, 19.376], [5.267, 3.692, 19.639], [9.328, 1.895, 22.489], [2.506, 3.794, 16.288], [0.149, 0.446, 23.099], [7.245, 9.479, 15.439], [2.938, 5.87, 15.959], [6.771, 0.21, 21.646], [4.488, 9.034, 19.371], [0.243, 8.696, 17.769], [2.82, 7.444, 23.007], [1.63, 0.314, 21.578], [7.34, 2.655, 17.881], [1.236, 6.921, 21.8], [5.741, 8.864, 21.378], [0.161, 2.118, 20.929], [10.495, 5.173, 21.097], [0.778, 8.89, 21.915], [5.823, 0.226, 19.677], [4.334, 7.946, 13.113], [1.429, 7.488, 18.65], [2.806, 2.138, 13.062], [10.26, 10.049, 15.425], [3.536, 5.023, 14.172], [9.177, 3.005, 13.649], [4.684, 5.788, 13.032], [6.998, 2.345, 16.151], [0.471, 3.906, 12.838], [7.122, 5.949, 16.2], [9.459, 4.908, 17.788], [9.424, 7.476, 15.458], [6.311, 5.733, 13.591], [1.721, 9.403, 16.456], [8.857, 9.048, 15.267], [0.452, 5.673, 12.944], [0.381, 2.538, 15.032], [0.985, 5.483, 14.737], [5.78, 10.042, 16.138], [4.737, 7.118, 15.614]]}, "structure_after_r2SCAN": {"cell_angstrom": [10.5, 10.5, 29.0], "elements": "O O O Si O O Si Si O O O O O O Si O O Si Si O O O Si O O Si Si Si Si O O O Si Si O O O O O O O O O Si O Si O O O O O O Si Si Si O Si O Si O Si O O Si O Si Si O O O O O O O Hf Hf O O O Hf O O O Hf O Hf Hf O O O O Hf O Hf O O Hf O Hf O Hf O O Hf O Hf O O O O O O Hf O O O O Hf Hf Hf O O O O O Hf O Hf O O O Hf Hf Hf O O Hf O Hf O O O O O O Al O O O Lu Al Al O O O O O Lu Al Al O O Al O", "tags": "01010100010011000111100111110000001010000111001100110011100000001111001121211112211112222111111121111222212212222111221122211112121121122122112111111111111111111111", "positions_angstrom": [[1.491, 1.993, 8.904], [2.122, 4.386, 10.161], [9.067, 2.102, 5.398], [4.631, 9.161, 11.919], [9.126, 8.83, 7.555], [4.145, 5.625, 11.381], [10.117, 4.784, 8.279], [3.852, 3.66, 6.567], [1.049, 8.034, 7.622], [4.49, 8.557, 10.453], [8.272, 7.332, 5.555], [5.706, 0.946, 8.125], [7.459, 2.32, 9.549], [0.318, 10.133, 9.091], [5.2, 6.271, 7.181], [8.322, 10.027, 5.36], [3.523, 3.583, 8.127], [0.627, 1.001, 9.869], [2.626, 5.783, 10.847], [1.774, 6.215, 12.122], [7.56, 7.604, 10.66], [2.605, 4.09, 5.654], [10.39, 8.672, 8.558], [1.505, 0.673, 11.203], [8.461, 4.914, 14.685], [8.746, 3.002, 10.317], [7.374, 9.158, 11.144], [6.803, 5.188, 14.864], [1.323, 4.971, 6.029], [8.034, 4.657, 5.751], [4.728, 7.453, 6.175], [4.507, 6.543, 8.629], [7.152, 0.854, 8.876], [3.943, 8.838, 6.471], [2.426, 7.078, 9.854], [4.949, 4.838, 6.477], [9.603, 4.373, 9.788], [9.481, 3.463, 7.575], [6.614, 1.457, 5.679], [8.233, 0.871, 7.657], [0.058, 4.29, 5.289], [7.202, 10.146, 9.899], [-0.282, 2.753, 17.927], [3.719, 7.8, 9.238], [1.112, 4.947, 7.657], [1.286, 8.006, 6.01], [9.808, 1.757, 10.36], [3.518, 2.204, 10.532], [4.82, 10.1, 6.044], [6.773, 6.34, 7.442], [8.204, 3.306, 11.779], [10.101, 7.737, 9.859], [9.26, 3.594, 5.958], [5.319, 1.043, 6.534], [2.674, 3.053, 9.396], [4.042, 9.895, 15.076], [2.899, 1.302, 11.746], [9.29, 6.03, 7.64], [9.034, 8.709, 5.931], [0.013, 8.662, 5.281], [8.076, 6.075, 6.558], [2.578, 8.879, 5.621], [1.52, 6.485, 5.532], [8.101, 0.973, 6.034], [6.199, 9.418, 12.217], [3.741, 8.395, 14.633], [9.142, 7.657, 11.164], [2.2, 7.993, 14.935], [3.565, 8.89, 8.05], [4.25, 2.17, 6.138], [3.836, 10.526, 12.129], [8.877, 9.203, 11.82], [6.434, 5.713, 22.917], [5.41, 1.381, 16.594], [3.722, 5.95, 23.017], [5.148, 2.121, 18.598], [2.477, 8.86, 18.146], [5.198, 9.194, 17.502], [8.657, 0.678, 18.062], [3.838, 2.048, 23.056], [7.746, 0.599, 23.059], [1.322, 1.067, 16.772], [7.643, 4.323, 19.98], [9.303, 9.632, 19.197], [8.136, 1.907, 15.313], [6.503, 7.641, 22.231], [0.94, 3.906, 21.448], [4.8, 7.663, 23.45], [10.02, 3.831, 23.036], [7.452, 7.477, 18.428], [9.534, 6.636, 12.3], [9.76, 5.909, 16.034], [0.305, 10.649, 19.769], [9.783, 1.374, 16.366], [7.79, 1.655, 20.636], [6.138, 3.731, 15.058], [9.096, 9.421, 22.852], [4.709, 7.345, 19.247], [3.484, 5.512, 19.388], [10.111, 7.628, 19.723], [8.549, 2.738, 19.069], [7.562, 8.399, 23.624], [7.849, 6.523, 21.086], [8.712, 5.45, 22.611], [5.229, 2.297, 21.624], [1.728, 2.79, 17.793], [2.252, 2.457, 21.975], [4.432, 5.737, 21.202], [1.089, 6.56, 17.151], [1.868, 5.363, 22.454], [2.516, 0.34, 23.216], [8.021, 9.354, 21.142], [5.924, 4.219, 21.469], [3.972, 5.724, 17.47], [2.9, 9.886, 20.866], [3.262, 1.786, 18.507], [9.795, 7.11, 23.097], [3.711, 9.277, 22.686], [5.673, 7.194, 17.399], [1.754, 3.529, 14.159], [4.169, 3.998, 23.531], [5.03, 0.358, 23.177], [7.557, 3.637, 22.515], [1.932, 4.105, 19.511], [2.024, 6.888, 19.943], [8.644, 6.18, 19.312], [4.915, 3.932, 19.558], [8.923, 2.142, 22.393], [2.232, 3.938, 16.261], [-0.256, 0.693, 23.004], [6.954, 9.595, 15.442], [2.67, 6.02, 15.888], [6.366, 0.457, 21.551], [4.127, 9.253, 19.287], [-0.089, 8.92, 17.691], [2.415, 7.691, 22.912], [1.225, 0.561, 21.483], [7.003, 2.868, 17.803], [0.832, 7.168, 21.705], [5.336, 9.112, 21.283], [-0.275, 2.404, 20.808], [10.098, 5.424, 21.005], [0.374, 9.137, 21.82], [5.457, 0.46, 19.586], [4.156, 8.013, 13.069], [1.084, 7.715, 18.567], [2.681, 2.164, 13.099], [9.956, 10.159, 15.323], [3.333, 5.12, 14.158], [8.988, 3.129, 13.627], [4.497, 5.875, 13.031], [6.697, 2.486, 16.084], [0.34, 3.972, 12.806], [6.766, 6.006, 16.249], [9.207, 5.101, 17.763], [9.106, 7.566, 15.431], [6.116, 5.906, 13.609], [1.412, 9.532, 16.316], [8.559, 9.143, 15.249], [0.353, 5.733, 12.883], [0.165, 2.616, 14.991], [0.768, 5.581, 14.69], [5.473, 10.203, 16.078], [4.455, 7.292, 15.587]]}, "run_times": ["melt and quench of 2 cells with the learned potential PET-MAD, 64 runs (164 atoms): 2,126 to 6,002 s each on 4 vCPUs (AMD EPYC, Intel Xeon).", "r²SCAN relaxation, 128 runs (164 atoms): 113 to 1,000 s each on 16 vCPUs (AMD EPYC, Intel Xeon).", "HSE06 single point, 4 runs (164 atoms): 379 to 558 s each on 16 vCPUs (AMD EPYC)."]}